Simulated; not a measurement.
{"property": "capture of carriers at a defect's level", "host": "Hf₀.₅Zr₀.₅O₂ in hafnia's polar orthorhombic form, with Hf and Zr in alternate (001) planes", "formula": "HfZrO4", "space_group": "Pc", "defect": "Al on a site of Hf next to a vacancy of O", "symbol": "Al_Hf–v_O", "level": "(+1/0)", "lies_on": "site 3 of O's 4 kinds (2 Hf and 2 Zr at a mean 2.19 Å in the crystal)", "method": "Every value is calculated by DFT, and not measured, in our plane-wave PAW DFT code. Each is under its method's name: the screened hybrid HSE06; DD-r²SCAN, which is r²SCAN with a share of 1/ε∞ = 0.205 of unscreened exact exchange; the middle-range hybrid HISS; or plain r²SCAN, whose gap is too narrow. The cell has 144 sites, on r²SCAN's lattice, with one mean-value k-point and smooth cutoffs centred on 510 eV (HSE06 and HISS) and 540 eV (DD-r²SCAN and r²SCAN). Each charge's start came from a search of many sites, shapes and spins in r²SCAN and HSE06, on an earlier build. HSE06 relaxed those starts. To find two states that a downhill path joins, one charge's structure is then given the other charge and relaxed. Each method relaxed both states at those spins, and followed each along the line through the minima, with closed shells kept unpolarised. Lower electronic states were searched for at both minima's structures, and not at the other points. The points take a looser SCF tolerance than the default, which moved a test's energy by under 0.2 meV. Where the carrier leaves its orbital on the defect, the difference of the two curves is extended as a straight line. Levels have Kumagai and Oba's correction (Phys. Rev. B 89, 195205), and count from that method's own band edges. The ions beyond the cell are added, as a second vibration that a point charge displaces, to the relaxation energies, Huang–Rhys factors, light, barriers and cross-sections. Cross-sections follow Alkauskas, Yan and Van de Walle (Phys. Rev. B 90, 075202), on each method's anharmonic curves. All take HSE06's electron–phonon coupling with the bands within 26 meV of the edge, uncorrected for the cell's charge, and a point charge's Sommerfeld factor at HSE06's harmonic mean mass. That analysis is by our own code. There is no spin–orbit coupling, dispersion term, vibrational entropy or narrowing of the gap by vibrations.", "lab_check": {"result": "This kind missed most of the marks that were set before it was compared with measurements. Only its levels passed. The figures are HSE06's, mostly for Si, Ge and GaN, and no gate oxide or silicon nitride was checked.", "levels": "Passed in HSE06 and DD-r²SCAN, and missed in the other two. 55 of 57 were found, and missed by 0.13 eV on average (10% of the gap), and by up to 0.67. DD-r²SCAN's missed by 0.13, HISS's by 0.18 and r²SCAN's by 0.28. Differences within a host missed by 0.14 eV, which is 90% of their mean size, though those over 0.2 eV had the right sign in 93% of pairs. The only three in oxides (Ga₂O₃ and ZnO) were all about 0.4 eV too shallow (34 to 71% of their depth). HSE06's gaps of GaN and AlN are 8% too narrow, and the other hybrids' 5 to 16% too wide. Oxides' gaps may be further off.", "relaxation_energies": "Missed. 20 were too large by 0.17 eV on average (53% of the measured mean), as an offset and not a factor, and the other hybrids' were larger still. In GaN about 0.07 eV of that comes from how the measured ones are defined. Changes within a host were good to 28%, and those over 0.1 eV had the right sign in 96% of pairs. Ten phonon energies were 37% too low, largely as they leave out the ions beyond the cell.", "light": "Missed. All 16 energies were too low, by 0.45 eV on average (17%; DD-r²SCAN's missed by 12% and HISS's by 11%) and by up to 1.3 in ZnO, though changes over 0.2 eV within a host all had the right sign. Ten widths in GaN were within 11% on average, but their order was unreliable.", "cross_sections": "Missed badly. 30 of 44 got a value. The 16 that release under three times their relaxation energy were off by a median factor of 10, and by up to 10⁵. The other 14 were off by a median factor of about 6,000, and by up to 10¹⁰ or more, nearly all too low, as were all 7 at attractive centres.", "barriers": "Missed. The cross-sections' own had a value for only 11, which missed by 0.02 eV on average, or as much as their size. Of the 16 classical barriers on the curves, 8 were under 0.1 eV, and the rest were 0.12 to 2.3 eV. So a high barrier or a small cross-section here doesn't show that the real capture is slow."}, "known_error": "A random sample, of 69 levels of 25 defects, was repeated in HSE06 in a cell about twice as large, at one k-point. In gaps over 2 eV the levels moved by 0.3% of the gap on average, the relaxation energies by 1.5% of their mean and the barriers by 5% of theirs. In narrower gaps those were 1.3%, 7% and 27%, the last mostly in a few cases. Cross-sections typically moved under twofold, but at worst by over 10⁵ (in Ge). By the later, fuller set of those repeats, about one in nine distances between the minima, and one in seven Huang–Rhys factors, moved by 10% or more. Searching 26 crossings in all coordinates changed their barriers by about 20% of their mean, and lowered 5 by over 0.1 eV. In a small cell, VASP's HSE06 repeated 172 sums of the two relaxation energies to 0.3% of their mean in the wider gaps, and to 0.5% in the narrower. In one more it ended in another electronic state, and was 55% higher. A barrier that rests on an extended curve is rough. Searching 61 defects again, with three times the random moves, found a lower state at 7 of their 183 stable charges (4%).", "definitions": "Q is the mass-weighted distance along the straight line from the higher charge's minimum (x = 0) to the lower's (x = 1). A charge's relaxation energy is its energy at the other's structure above its own minimum. Its phonon energy is from the cell's curvature along Q about that minimum, and its Huang–Rhys factor counts the phonons in its relaxation. A barrier on the curves is the least classical energy at which the two states meet, with the carrier at its band's edge. Tunnelling or a crossing off the line can make a real activation energy far lower, and a repulsive centre's field adds to it. Marcus's is (released − λ)²/4λ, for the mean relaxation energy λ, where the two are within twofold. A capture is inverted if it releases more than the final charge's relaxation energy. Light's energies are vertical ones, between the level and that band's edge. They're given where they lie in the gap and both charges keep the carrier on the defect, and don't show that it glows. A width is at half height, for a Gaussian. It takes one vibration along the line for all those in the cell, and so is narrower than they would give wherever soft and stiff ones both take part. A cross-section is for direct capture by many phonons alone, into one final structure, and is the coefficient over √(3kT/m), with the density-of-states mass. It leaves out capture through excited or hydrogen-like states, other vibrations, Auger capture and light, so a real one can be far larger. The carrier is taken to be in its band, though many oxides trap holes by themselves. A host's atom between the sites, with an empty site beside it, has sometimes just swung aside by about 1 Å, with its bonds whole. A small v is a vacancy.", "notes_with_values_in_HSE06_unless_they_name_another_method": ["In this host HSE06 traps a hole with no defect, about 0.35 eV from its band's edge. So a defect binds one only by as much as its level is deeper than that.", "Some of these results are doubtful; see the notes after them."], "band_gap_eV": {"HSE06": 5.62, "DD-r²SCAN": 6.33, "HISS": 6.49, "r²SCAN": 4.47}, "level_above_valence_band_eV": {"HSE06": 3.94, "DD-r²SCAN": 4.27, "HISS": 4.58, "r²SCAN": 3.1}, "distance_between_the_minima_u½Å": {"HSE06": 3.73, "DD-r²SCAN": 3.72, "HISS": 3.75, "r²SCAN": 3.62}, "longest_move_of_an_atom_Å": {"HSE06": 0.21, "DD-r²SCAN": 0.21, "HISS": 0.21, "r²SCAN": 0.2}, "part_of_each_relaxation_energy_from_ions_beyond_the_cell_eV": 0.29, "states": [{"charge": 1, "net_spin_μB": 0, "structure_in_HSE06": "One Al lies on a 7-fold site of Hf, with 6 O at 1.90 to 2.13 Å. A 4-fold site of O is empty, 2.48 Å from the Al.", "relaxation_energy_eV": {"HSE06": 1.27, "DD-r²SCAN": 1.31, "HISS": 1.38, "r²SCAN": 1.18}, "phonon_energy_meV": {"HSE06": 24, "DD-r²SCAN": 25, "HISS": 25, "r²SCAN": 24}, "Huang_Rhys_factor": {"HSE06": 44.0, "DD-r²SCAN": 45.0, "HISS": 47.0, "r²SCAN": 41.0}}, {"charge": 0, "net_spin_μB": 1, "structure_in_HSE06": "One Al lies on a 7-fold site of Hf, with 6 O at 1.90 to 2.14 Å. A 4-fold site of O is empty, 2.49 Å from the Al.", "relaxation_energy_eV": {"HSE06": 1.23, "DD-r²SCAN": 1.29, "HISS": 1.36, "r²SCAN": 1.13}, "phonon_energy_meV": {"HSE06": 26, "DD-r²SCAN": 26, "HISS": 27, "r²SCAN": 25}, "Huang_Rhys_factor": {"HSE06": 41.0, "DD-r²SCAN": 42.0, "HISS": 43.0, "r²SCAN": 37.0}}], "electron_capture": {"reaction": "Al_Hf–v_O(+1) + e⁻ → Al_Hf–v_O(0)", "centre": "attractive", "energy_released_eV": {"HSE06": 1.68, "DD-r²SCAN": 2.06, "HISS": 1.91, "r²SCAN": 1.36}, "barrier_rests_on_an_extended_curve_in": "HSE06, DD-r²SCAN, HISS and r²SCAN", "barrier_on_the_curves_eV": {"HSE06": 0.05, "HISS": 0.07, "r²SCAN": 0.02}, "Marcus's_barrier_eV": {"HSE06": 0.04, "DD-r²SCAN": 0.11, "HISS": 0.05, "r²SCAN": 0.01}, "emitted_light_eV": {"HSE06": 0.45, "DD-r²SCAN": 0.77, "HISS": 0.55, "r²SCAN": 0.24}, "its_width_at_0_K_eV": {"DD-r²SCAN": 0.49}, "absorbed_light_that_frees_the_carrier_eV": {"HSE06": 2.95, "DD-r²SCAN": 3.37, "HISS": 3.29, "r²SCAN": 2.55}, "doubts_on_the_cross_section": "With the coupling at Al_Hf–v_O(+1) instead, HSE06 gives 1.3e-15 cm². A value over 2.4e-14 cm² passes what s-wave scattering allows at 300 K, so it only shows that the capture is very fast.", "direct_multiphonon_cross_section_at_300_K_cm²": {"HSE06": 5.4e-14, "DD-r²SCAN": 5.9e-15, "HISS": 3.3e-14, "r²SCAN": 1.3e-13}, "its_range_among_the_hybrids_in_decades": 1.0, "in_HSE06": {"coupling_eV_per_u½Å": 0.023, "coupling_taken_at": "Al_Hf–v_O(0)", "Sommerfeld_factor_at_300_K": 9.2, "coefficient_at_300_K_cm³_per_s": 4.7e-07, "cross_section_cm²": {"150 K": 7.2e-14, "450 K": 4.7e-14}, "its_activation_energy_near_300_K_eV": -0.01}}, "hole_capture": {"reaction": "Al_Hf–v_O(0) + h⁺ → Al_Hf–v_O(+1)", "centre": "neutral", "energy_released_eV": {"HSE06": 3.94, "DD-r²SCAN": 4.27, "HISS": 4.58, "r²SCAN": 3.1}, "Marcus's_barrier_eV": {"HSE06": 1.44, "DD-r²SCAN": 1.69, "HISS": 1.89, "r²SCAN": 0.82}, "emitted_light_eV": {"HSE06": 2.67, "DD-r²SCAN": 2.96, "HISS": 3.21, "r²SCAN": 1.92}, "its_width_at_0_K_eV": {"HSE06": 0.51, "DD-r²SCAN": 0.52, "HISS": 0.53, "r²SCAN": 0.49}, "absorbed_light_that_frees_the_carrier_eV": {"HSE06": 5.17, "DD-r²SCAN": 5.56, "HISS": 5.94, "r²SCAN": 4.23}, "doubts_on_the_cross_section": "In HSE06 the capture releases over three times its relaxation energy, where one vibration gives far too little, and other routes usually take over.", "direct_multiphonon_cross_section_at_300_K_cm²": {"HSE06": "under 1e-24", "DD-r²SCAN": "under 1e-24", "HISS": "under 1e-24", "r²SCAN": 2.4e-24}, "in_HSE06": {"coupling_eV_per_u½Å": 0.0051, "coupling_taken_at": "Al_Hf–v_O(+1)", "Sommerfeld_factor_at_300_K": 1.0}}, "agreement_between_methods": {"the_level_lies": {"in the gap's upper half": "HSE06, DD-r²SCAN, HISS and r²SCAN"}, "the_lower_barrier_on_the_curves_is": {"the electron's": "HSE06, DD-r²SCAN, HISS and r²SCAN"}, "the_electron's_capture_is": {"inverted": "HSE06, DD-r²SCAN, HISS and r²SCAN"}, "the_hole's_capture_is": {"inverted": "HSE06, DD-r²SCAN, HISS and r²SCAN"}, "range_of_λ_among_the_hybrids_as_percent_of_its_mean": 9}, "atoms_in_HSE06": {"orbital_that_takes_the_carrier": "By Löwdin's projections at x = 0.5 and one k-point, which can make like atoms differ, it has 28% on Hf1 (mostly d), 26% on Zr1 (mostly d) and 19% on Zr2 (mostly d), and 4% on the half of the atoms that is furthest from the defect.", "bonds_and_near_distances_that_change_most_Å_from_+1_to_0": ["Hf1–Zr1 3.812 → 3.515", "Hf1–O13 2.935 → 3.196", "Hf1–Zr2 3.667 → 3.443", "Zr1–Zr2 3.809 → 3.603", "Zr2–O12 2.883 → 3.024", "Hf1–O10 2.012 → 2.112", "Zr1–O11 2.021 → 2.119", "Hf2–O9 2.236 → 2.145", "Hf3–O8 2.145 → 2.071"], "shortest_distances_between_a_vacancy's_neighbours_Å": ["Hf–Zr 3.67 → 3.44 (3.43 in the perfect crystal)", "Hf–Zr 3.81 → 3.51 (3.48 in the perfect crystal)", "Zr–Al 3.71 → 3.67 (3.48 in the perfect crystal)", "Zr–Zr 3.81 → 3.60 (3.54 in the perfect crystal)", "Hf–Al 3.91 → 3.79 (3.53 in the perfect crystal)", "Zr–Al 4.21 → 4.13 (3.90 in the perfect crystal)"], "columns": "atom | place at x = 0, in Å from the defect's middle | move to x = 1, in Å | moments at x = 0 and 1, in μB | Bader charges likewise", "nearest_atoms": ["Al1 | 0.87 0.57 0.68 | 0.00 0.00 0.01 | 0.00 0.02 | 2.59 2.59", "O1 | 1.23 1.42 2.35 | 0.00 0.01 0.01 | 0.00 0.00 | -1.46 -1.46", "O2 | 1.34 -0.65 -0.71 | 0.04 -0.01 0.03 | 0.00 0.01 | -1.47 -1.47", "O3 | -0.19 1.91 -0.16 | 0.01 0.01 0.01 | 0.00 0.01 | -1.49 -1.49", "O4 | 2.43 1.46 -0.08 | 0.00 0.00 -0.01 | 0.00 0.00 | -1.44 -1.44", "O5 | -0.62 -0.56 1.50 | 0.03 0.04 0.06 | 0.00 0.02 | -1.47 -1.48", "O6 | 1.99 -0.87 1.78 | 0.01 -0.01 0.01 | 0.00 0.00 | -1.42 -1.42", "Zr1 | -2.36 0.53 -2.03 | 0.08 -0.09 0.05 | 0.00 0.26 | 2.70 2.54", "O7 | -0.68 -0.55 -3.00 | 0.02 0.01 -0.11 | 0.00 0.02 | -1.41 -1.42", "Zr2 | 0.47 -2.02 -1.95 | -0.07 0.06 0.03 | 0.00 0.19 | 2.71 2.62", "Hf1 | -2.02 -2.07 0.74 | 0.06 0.12 -0.16 | 0.00 0.28 | 2.76 2.48", "O8 | -0.29 -2.85 -0.18 | 0.06 -0.07 0.02 | 0.00 0.03 | -1.39 -1.40", "O9 | -3.33 -0.96 -0.69 | -0.16 0.01 0.01 | 0.00 0.03 | -1.42 -1.42", "O10 | -1.39 -2.91 2.45 | 0.00 0.02 -0.07 | 0.00 0.01 | -1.36 -1.37", "Hf2 | -4.54 0.42 0.58 | -0.02 -0.01 0.00 | 0.00 0.01 | 2.79 2.78", "O11 | -4.03 1.45 -2.72 | 0.00 -0.03 0.03 | 0.00 0.01 | -1.34 -1.36", "O12 | 2.33 -3.46 -0.29 | 0.05 -0.05 0.05 | 0.00 0.00 | -1.40 -1.39", "Hf3 | 0.70 -4.60 0.57 | 0.00 -0.01 0.01 | 0.00 0.01 | 2.79 2.78", "O13 | -3.97 -3.57 2.34 | -0.04 -0.04 0.05 | 0.00 0.00 | -1.38 -1.37"]}, "curves_in_HSE06": {"columns": "x | Q in u½Å | the cell's energy in eV above its own minimum, of Al_Hf–v_O(+1) | of Al_Hf–v_O(0). Brackets mark a point that the curve leaves out, as one charge's electrons are changing their state there or before it, and a dash one that wasn't obtained.", "points": ["-1.63 | -6.06 | 2.606 | –", "-1.20 | -4.46 | 1.403 | –", "-0.78 | -2.92 | 0.601 | (2.122)", "-0.38 | -1.41 | 0.140 | (1.589)", "0.00 | 0.00 | 0.000 | 0.948", "0.25 | 0.93 | 0.061 | 0.558", "0.50 | 1.86 | 0.244 | 0.257", "0.75 | 2.80 | 0.550 | 0.066", "1.00 | 3.73 | 0.981 | 0.000", "1.37 | 5.09 | 1.839 | 0.150", "1.73 | 6.44 | 2.948 | 0.610", "2.09 | 7.80 | 4.331 | 1.409", "2.47 | 9.20 | 6.037 | 2.608"]}, "host_crystal": {"primitive_cell_Å": ["0.0000 5.0511 0.0000", "-0.0077 0.0000 5.0781", "5.2654 0.0000 -0.0080"], "supercell_matrix": [[-2, 1, -1], [1, -2, -1], [-1, -2, 1]], "nearest_image_Å": 12.5, "means_over_directions_in_r²SCAN": {"optical_permittivity": 4.88, "static_permittivity": 23.6, "mean_longitudinal_optical_phonon_meV": 83}, "masses_of_one_band_and_valley_in_HSE06": {"electron": {"density_of_states": 1.8, "harmonic_mean": 1.8}, "hole": {"density_of_states": 2.5, "harmonic_mean": 1.7}}}, "notes_on_the_results": {"notes_with_values_in_HSE06_unless_they_name_another_method": ["This Al_Hf–v_O(+1) lies 0.24 eV above the lowest that was found at that charge, which lies on site 2 of O's 4 kinds (2 Hf and 1 Zr at a mean 2.11 Å in the crystal). The level between the two charges' lowest states, which needs a change of site, is at 4.17 eV from the valence band's edge."]}, "run_times": ["HSE06 relaxation and search for lower electronic states in our DFT code, 4 runs (143 atoms): 28 to 36 s each on one H100.", "HSE06 in our DFT code: both charges' relaxations, the points of both curves, and the searches for lower electronic states (143 atoms): 199 s on one H100.", "HSE06 relaxation of the perfect supercell, and band edges in the primitive cell, in our DFT code (144 atoms): 24 s on one H200.", "HSE06 electron–phonon couplings with the band edges in our DFT code (143 atoms): 139 s on one H100.", "DD-r²SCAN in our DFT code: both charges' relaxations, the points of both curves, and the searches for lower electronic states (143 atoms): 232 s on one H100.", "DD-r²SCAN relaxation of the perfect supercell, and band edges in the primitive cell, in our DFT code (144 atoms): 24 s on one H200.", "HISS in our DFT code: both charges' relaxations, the points of both curves, and the searches for lower electronic states (143 atoms): 252 s on one H100.", "HISS relaxation of the perfect supercell, and band edges in the primitive cell, in our DFT code (144 atoms): 34 s on one H200.", "r²SCAN in our DFT code: both charges' relaxations, the points of both curves, and the searches for lower electronic states (143 atoms): 970 s on 32 vCPUs (AMD EPYC 9755).", "r²SCAN relaxation of the perfect supercell, and band edges in the primitive cell, in our DFT code (144 atoms): 17 s on 32 vCPUs (AMD EPYC)."]}